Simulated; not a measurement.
{"formula": "Ca6Sn2P", "space_group": "P-62m", "property": "a calculation that gave no result", "of": {"calculation": "magnetocrystalline anisotropy", "settings": {"functional": "r2SCAN", "self-consistent": false}}, "method": {"name": "magnetocrystalline anisotropy, for the crystal as relaxed in r²SCAN", "program": "dft"}, "caution": "The crystal's structure or ground state is in some doubt; see the notes after the results.", "structure": {"cell": {"a": 8.281, "c": 4.507}, "sites": [["Ca", "3f", 0.2482, 0, 0], ["Ca", "3g", 0.5901, 0, 0.5], ["Sn", "2c", "1/3", "2/3", 0], ["P", "1b", 0, 0, 0.5]], "relaxed_in": "r²SCAN", "starting_structure": "a calculated one from the Alexandria database"}, "ground_state": {"method": "r²SCAN", "program": "dft", "energy_above_hull_meV_per_atom": 109, "magnetic_order": "ferromagnetic"}, "notes_on_the_results": {"notes": ["The anisotropy is not settled, since the spins' response to spin–orbit coupling could not be solved.", "The remaining notes are on the crystal's structure and ground state.", "DFT often gives a metal weak moments that the real one lacks, so this one's may not be real."]}, "run_times": {"this_calculation": ["r²SCAN single point with force-theorem magnetic anisotropy, stopped by an error (9 atoms, 200 k-points, spin-polarised): 75 s on 16 vCPUs (Intel Xeon)."]}}